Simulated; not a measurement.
{"formula": "Eu3RuO7", "space_group": "Cmcm", "property": "magnetic ground state among collinear orders", "method": {"name": "r²SCAN", "program": "dft", "known_error": "On compounds whose moments are Eu's in our tests, it told rightly whether a magnet has a net moment or is an antiferromagnet in 40 of 65, gave a net moment to 25 of the 51 antiferromagnets, and gave moments to all 6 that have no magnetic order. Its competing phases and elements may have used any of our builds. Put on one zero, their energies agreed within 0.13 meV per atom in nine of ten, but about one magnetic run in fifty ended in another state."}, "notes": ["The moments are spins alone, and a site's is that within a sphere whose radius is about 0.4 of its atom's shortest bond. That holds only a third to three quarters of a 4d or 5d ion's spin.", "A label such as Eu1 counts that element's sites, in the structure's order.", "r²SCAN puts Eu's filled 4f levels too high, which narrows the gap of a compound of divalent Eu or closes it, and its volume can be 5% too small. It also binds trivalent Eu too weakly, by about 0.6 eV for each Eu atom beyond its usual error, in our test against measurement.", "Beside the open 4f shell of trivalent Ce, Eu or Yb, the gap in r²SCAN usually opens at the 4f levels, and was 4 to 8 times too narrow in our tests on five oxides."], "caution": "Some of these results are doubtful; see the notes after them.", "values": {"magnetic_order": "antiferromagnetic", "kind_of_order_is_decided_in_this_method": true, "net_moment_μB_per_formula_unit": 0.0, "site_moments_μB": {"Eu1": [6.01, -6.01], "Eu2": [5.94, -5.94], "Ru": [1.54, -1.54], "O1": [0.13, -0.13], "O2": [0.07, -0.07], "O3": [0.15, -0.15]}, "list_of_orders": [{"order": "the ground state's order (spins opposed in none of the Ru–Ru pairs at 3.74 Å, all at 6.48 Å, all of the Eu1–Eu2 pairs at 5.91 Å and none of the Eu2–Ru pairs at 3.38 Å)", "energy_meV_per_magnetic_atom": -5.4}, {"order": "spins opposed in all of the Ru–Ru pairs at 3.74 Å, none at 6.48 Å, none of the Eu1–Eu2 pairs at 5.91 Å and half of the Eu2–Ru pairs at 3.38 Å", "energy_meV_per_magnetic_atom": -3.3}, {"order": "Eu opposed to Ru (spins opposed in none of the Ru–Ru pairs at 3.74 Å, none at 6.48 Å, none of the Eu1–Eu2 pairs at 5.91 Å and all of the Eu2–Ru pairs at 3.38 Å)", "energy_meV_per_magnetic_atom": -2.9}, {"order": "parallel spins", "energy_meV_per_magnetic_atom": 0}]}, "structure": {"cell": {"a": 10.734, "b": 7.251, "c": 7.468}, "sites": [["Eu", "4a", 0, 0, 0], ["Eu", "8g", 0.2261, 0.3017, 0.25], ["Ru", "4b", 0, 0.5, 0], ["O", "4c", 0, 0.4172, 0.25], ["O", "8g", 0.1309, 0.0279, 0.25], ["O", "16h", 0.1263, 0.3118, 0.539]], "relaxed_in": "r²SCAN", "starting_structure": "a measured one from the Crystallography Open Database"}, "ground_state": {"method": "r²SCAN", "program": "dft", "energy_above_hull_meV_per_atom": 0}, "notes_on_the_results": {"notes": ["By their coarse meshes of k-points, the list's energies can be several meV off.", "Its Eu has a moment of about 6 μB, which marks it as trivalent, or nearly so. The real trivalent ion has no moment in its ground state, since its orbital moment, which is left out here, cancels its spin. r²SCAN also puts its one empty majority-spin 4f level at or just above the Fermi level, which closes any real gap or makes it far too narrow.", "Ru spins are parallel out to 3.73 Å, and opposed in all of the Ru–Ru pairs at 6.48 Å and in none at 7.25 Å. Eu spins are opposed in all of the Eu2–Eu2 pairs at 3.66 Å and in none of the Eu1–Eu1 pairs at 3.73 Å. The pairs of Ru spins that O bridges at over 140° are Ru–O–Ru at 3.73 Å (144°), all parallel.", "This is the lowest state found from 48 collinear starts. The list's distances and energies, per Eu or Ru atom, are from rougher runs with fewer k-points, on the structure relaxed from parallel spins. With the two compared states relaxed and with the full k-points, this state lies 5.8 meV per Eu or Ru atom below parallel spins. The list leaves out further states, from −2.7 up.", "The ground state leaves out spin–orbit coupling, which is strong on Ru, and can change or remove the moments, and with them the order and any gap."]}}